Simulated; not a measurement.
{"formula": "C26H36Al2Cl6N2", "space_group": "P-1", "property": "effective masses", "method": {"name": "r²SCAN+rVV10 without spin–orbit coupling or phonons, as the bare bands' conductivity masses, averaged over each edge's carriers at 300 K", "program": "The DFT code and BoltzTraP2 26.3.1"}, "notes": ["A carrier's mass is the harmonic mean over directions.", "The distance to the next band is the least at one k-point, among the states within 0.1 eV of the edge.", "A density-of-states mass gives the effective density of states at 300 K, and can lie under the conductivity mass where a band isn't parabolic.", "Values are capped at 50 mₑ. A heavier mass is only rough, and the interpolation's noise can make it far too light.", "Coordinates of k are in the reciprocal axes of the conventional cell."], "caution": "Some of these results are doubtful; see the notes after them.", "structure": {"cell": {"a": 8.235, "b": 9.214, "c": 10.799, "alpha": 80.97, "beta": 78.59, "gamma": 65.95}, "sites": [["N", "2i", 0.1136, 0.0456, 0.349], ["H", "2i", 0.0546, 0.3755, 0.6755], ["H", "2i", 0.0375, 0.297, 0.5431], ["H", "2i", 0.0133, 0.6741, 0.7106], ["H", "2i", 0.0717, 0.5687, 0.934], ["H", "2i", 0.0828, 0.2138, 0.8817], ["H", "2i", 0.134, 0.5232, 0.4048], ["H", "2i", 0.1743, 0.0122, 0.5284], ["H", "2i", 0.1623, 0.4213, 0.8245], ["H", "2i", 0.1916, 0.6026, 0.1197], ["H", "2i", 0.2306, 0.7512, 0.3395], ["H", "2i", 0.3053, 0.4884, 0.8768], ["H", "2i", 0.2677, 0.6948, 0.547], ["H", "2i", 0.3, 0.9619, 0.9638], ["H", "2i", 0.2977, 0.494, 0.5959], ["H", "2i", 0.3307, 0.7064, 0.8977], ["H", "2i", 0.358, 0.516, 0.219], ["H", "2i", 0.3488, 0.6896, 0.1177], ["H", "2i", 0.4194, 0.5831, 0.6533], ["Al", "2i", 0.3413, 0.0726, 0.2724], ["C", "2i", -0.0013, 0.0404, 0.2658], ["C", "2i", 0.0162, 0.8921, 0.2334], ["C", "2i", 0.0404, 0.6408, 0.3732], ["C", "2i", 0.0798, 0.0149, 0.4696], ["C", "2i", 0.093, 0.103, 0.8521], ["C", "2i", 0.122, 0.813, 0.7815], ["C", "2i", 0.1401, 0.6565, 0.7409], ["C", "2i", 0.1438, 0.7318, 0.285], ["C", "2i", 0.1714, 0.5268, 0.8508], ["C", "2i", 0.2157, 0.9606, 0.899], ["C", "2i", 0.2315, 0.817, 0.8626], ["C", "2i", 0.2678, 0.6298, 0.1783], ["C", "2i", 0.2895, 0.6041, 0.6275], ["Cl", "2i", 0.3017, 0.2061, 0.095], ["Cl", "2i", 0.3892, 0.1907, 0.406], ["Cl", "2i", 0.4823, 0.1695, 0.7364]], "relaxed_in": "r²SCAN+rVV10", "starting_structure": "a measured one from the Crystallography Open Database"}, "values": {"electron_mass_mₑ": "over 50", "electron_masses_by_direction_mₑ": {"at 18° from [101]": 47, "at 2° from [10−1]": "over 50", "normal to the ac plane": "over 50"}, "electron_density_of_states_mass_mₑ": 14, "effective_density_of_conduction_states_at_300_K_per_cm3": 1.4e+21, "conduction_bottom_at": "zone-boundary point k = (0.5, 0, 0)", "distance_to_the_next_conduction_band_eV": 3.29, "hole_mass_mₑ": 20, "hole_masses_by_direction_mₑ": {"at 10° from the normal to the ab plane": 11, "at 5° from [1−10]": 28, "at 12° from [110]": 40}, "hole_density_of_states_mass_mₑ": 8.0, "effective_density_of_valence_states_at_300_K_per_cm3": 5.7e+20, "valence_top_at": "zone-boundary point k = (0, 0.5, 0)", "distance_to_the_next_valence_band_eV": 0.06}, "ground_state": {"method": "r²SCAN+rVV10", "program": "dft", "energy_above_hull_meV_per_atom": 120, "magnetic_order": "none"}, "notes_on_the_results": {"notes": ["Electrons, whose edge lies at the zone-boundary point k = (0.5, 0, 0): 47.4 mₑ at 18° from [101], 73 at 2° from [10−1] and 1200 normal to the ac plane, with a harmonic mean of 84. Their density-of-states mass, with all bands and valleys, is 14.5 mₑ. At the edge's own wavevector, the next band lies 3.38 eV higher. Among the states within 0.1 eV of the edge, that vertical distance falls to about 3.29 eV.", "HSE06 puts the conduction bottom at zone-boundary point k = (0.5, 0.5, 0), so the electrons' masses may differ from these.", "The gap of these bands, 1.13 eV, is well under HSE06's with spin–orbit coupling, 1.91, so their edges may be other states than the real ones, or have other shapes.", "The remaining notes are on the crystal's structure and ground state.", "Its volume ends 6% smaller than in the measured structure from which it began. The calculation leaves out thermal and zero-point expansion.", "In our tests on crystals of molecules, so narrow a gap in r²SCAN+rVV10 was typically 25 to 40% narrower than HSE06's, which may itself be too narrow."], "on_the_method": {"known_error": "We have no test on crystals of molecules or on bands as narrow as its electrons' and holes', whose masses depend strongly on the functional, and whose real carriers often hop as small polarons."}}, "run_times": {"this_property": ["r²SCAN+rVV10 single point with band energies, 4 runs (72 atoms, 18 k-points): from 24 s (bands at 128 k-points) to 57 s (bands at 320 k-points) on 16 vCPUs, summing to 2.9 min.", "BoltzTraP2, band interpolation and Boltzmann transport (72 atoms, 5 bands, 130 irreducible k-points): 2 s on 4 vCPUs (AMD EPYC).", "Together these used 46 vCPU-minutes."]}}